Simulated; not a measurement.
{"film": "amorphous In–Ti oxide (In:Ti = 5:1)", "defect": "one added H", "series": "Added H atoms in amorphous In–Ti oxide (In:Ti = 5:1), from site to site", "method": "Plane-wave PAW DFT in our DFT code, at the one k-point (¼, ¼, ¼) and at the film's own fixed lattice. r²SCAN found the structures, with the middle of a smooth cutoff at 330 eV in the searches and then at 540 eV. HSE06, DD-PBE0 and HISS are single points at those structures, at 510 eV. DD-PBE0 has 1/ε∞ = 0.24 of exact exchange, by the film's calculated ε∞, and HISS is a double range-separated hybrid. An even number of electrons was relaxed without spin, and then tested for a lower magnetic state in r²SCAN, but in the hybrids' single points only at saddles with a narrow gap, and where Ti has about a fifth or more of r²SCAN's highest filled level. \"HSE06, relaxed\" is no single point, but has each structure converged again in HSE06. At each charge DFT relaxed starting structures about the site, and for a full shell that stayed there a learned potential proposed more. The lowest form at the site was taken, which needn't be the lowest in the cell. Where hops were searched, it then settled, step by step, into any lower minimum that it reaches with its electrons kept, either over less than 0.2 eV or, if that minimum is no hop away, by a way no higher than its lowest hop. Values are for the settled form unless they say otherwise. No search was made for single electrons on one or two Ti ions, which r²SCAN may not hold. H was searched throughout one sphere, of radius 3.5 Å about an O, so its forms lie at different places. At +1 it's a hydroxyl. At −1 it was searched as H⁻ on metal, and separately as a hydroxyl beside two electrons that metals trap within 4.2 Å of the H, and a level takes the lower of those in each method unless it says otherwise. That second search mostly began by drawing two metals together as the O between them made way, or by making room for a lone pair on any Sn, Sb or Ge. It had no learned potential, hops or settling, so how fast its form arises is unknown, and charge 0 wasn't started from it. A hop moves an O or H by over 1.5 Å to another site, or changes what an H is bonded to. It keeps any trapped electrons at every minimum and saddle on its way, and in r²SCAN has a barrier back of at least 0.15 eV. Its barrier is r²SCAN's highest saddle over the start, with no zero-point energy or correction for images. Where it has several, those within 0.1 eV of that one were tested too, and some lower ones, as where its prefactor is large. Its rate adds the waiting time over any of them that lengthens the wait by a quarter or more in some method. An untested one may still be the slowest. A rate is along that one way, and counts no time in any minimum but the start. A hop's end may fall further. A single hop may be undone, so these aren't the activation energies of diffusion. Climbing-image nudged elastic bands (NEBs) ran towards the likeliest neighbouring minima. A saddle was sought at each hump, and any that converged was relaxed down both sides, until saddles, or NEBs with no hump, joined the two ends, or a few rounds had run. The lowest hops found are given, with each sort of end in turn. Rates are from harmonic transition-state theory with quantum modes and no thermal expansion, times Skodje and Truhlar's tunnelling factor for a parabolic barrier. A prefactor is one saddle's rate divided by exp(−barrier/kT), so it includes the zero-point energy, which the barrier leaves out. Every method's rate has r²SCAN's prefactor, in which any other mode within 15 cm⁻¹ of zero counts as 15. The modes are the whole cell's, at the lower cutoff. Structures and charges are r²SCAN's. A metal counts as bonded to O and to H within 2.65 and 2.45 Å for In and 2.55 and 2.3 Å for Ti. A bond to O is broken or made if it passes that by 0.15 Å on both sides. Coordinates are in Å from the O, the vacant site, the H or the middle of two H.", "film's_making": "The film is modelled by 6 cubic and periodic cells of 155 atoms, with no surface and no hydrogen of their own. They're fully oxidised (In at +3, Ti at +4), so no cation dopes them, and they have no carriers. A learned potential cooled each from a melt, at 30 K/ps from 1,900 to 700 K, at no pressure. Its cations began mixed at random, and cells so small can't show whether they would separate. 1 more of this film's cells was dropped for beginning to crystallise. r²SCAN relaxed the cells to zero pressure, though a cube keeps a shear stress, mostly of 1 to 2 GPa, and aged them: it put a vacancy (neutral, and +2) or a proton at each O, or a hydride beside each metal atom, relaxed, undid that and relaxed again, and kept forms that were over 0.04 eV lower with no O–O or metal–metal bond. A wider search can still find lower ones. A sputtered or ALD film isn't made so, and its structure may differ.", "known_errors": "A random sample of defects was repeated, across some tens of amorphous oxides of In or Sn with various other cations. At the same structures, 55 r²SCAN barriers differed in VASP by 0.04 eV (root mean square; 5% of their mean). Against the RPA at the same structures, 227 barriers differed by 14% of their mean in r²SCAN, 8% in HSE06, 7% in DD-PBE0 and 18% in HISS (root mean squares). On average r²SCAN's were 7% lower, and HISS's 7% higher. The following tests are of the same methods in amorphous In–Ga–Zn oxides, and not in this film. At 34 sites r²SCAN's search was repeated with twice the effort and another seed. Of their 50 lowest barriers, 37 stayed within 0.05 eV. The rest moved by a median of 24%, and three several-fold, mostly as the defect began in another form. At the full cutoff and with opposite finite differences, 12 hops' r²SCAN prefactors moved by 0.08 of a decade (root mean square; 20%), but the harmonic approximation itself wasn't tested. Converged again in cells eight times as large, in r²SCAN at the lower cutoff, 61 barriers moved by 0.10 eV (root mean square; 12% of their mean), and most where the defect rearranges the film widely. Nine more had saddles whose filled level lay over r²SCAN's conduction edge or within 0.3 eV of it, and at least four of those ionised. Even with their electrons kept at the defect, the nine fell by 25% on average (17% in HSE06 at those structures), and two by over 75%. ", "lab_check": "Nothing that this method gives for defects in this film has been checked against measurements. Against six measured amorphous oxides with Sn or Mg, HSE06's gaps were on average 31% too narrow, and HISS's and DD-PBE0's 12 and 15% off (root mean squares). What follows is of the same method in oxides of In, Ga and Zn alone. We found no measurement of single hops in a film, or of H⁻'s, so only H⁺'s long-range diffusion was tested. For H⁺ in crystalline In₂O₃, HSE06's diffusivity at 450 °C was 6 times the measured one, within our bar of 30 times, but its activation energy was 44% (0.21 eV) too high, which misses our bar of 25%. In amorphous InGaZnO₄, HSE06's diffusivity (a geometric mean of eight cells) was off from four measured ones by a factor of 12 (from the logarithms' root mean square), within the bar of 30, being about 12 times too low at 100 °C and 19 times too high at 400. Its activation energy was 54% (0.44 eV) over the slope through those four, which misses the bar of 25%, and the other methods' were 46 to 68% over. The search was widened after the first comparison, in which HSE06 had a factor of 14 and 61%. The four are from one study, by way of a later paper's figure, of films rich in H whose ratio we took to be 1:1:1, and don't lie on one line: deuterium's slope up to 200 °C is 0.89 eV, and H's from 300 °C is 1.29. In crystalline ZnO, where we set no bar as measured slopes disagree, HSE06's diffusivity at 300 °C was about 85 times two measured ones, which traps may lower. Models of films' anneals and transistors' drift that were built on like calculations have missed their tests against measurements.", "cell": {"atoms": "In50 Ti10 O95", "side_Å": 12.61, "film's_density_g/cm³": 6.37}, "site": "cell 5, site 91, an O that was chosen at random, apart from its cell's others", "charges": [{"charge": "+1", "start": {"hydrogen_is": "a hydroxyl", "hydrogen": [{"nearest_O_Å": 0.975, "next_O_Å": 1.96, "between_those_O_Å": 2.86, "nearest_O's_metals": "In at 2.21 Å (6 O), In at 2.25 Å (6 O)", "Bader_charge_e": 0.57}]}, "search": "19 relaxations at neighbouring places, 32 NEBs and 36 saddles", "hops": [{"hop": "the proton moves to another O", "saddles_on_the_way": 1, "H_moves_Å": [2.71], "film's_change": {"furthest_move": "O by 0.50 Å", "bonds_broken": "1 In–O", "bonds_made": "1 In–O"}, "saddle": {"its_unstable_mode_moves_most": "H", "hydrogen": [{"nearest_O_Å": 0.97, "next_O_Å": 2.39, "between_those_O_Å": 3.3, "nearest_O's_metals": "Ti at 2.01 Å (5 O), In at 2.12 Å (6 O)", "Bader_charge_e": 0.57}], "atoms_within_3.5_Å_of_the_moving_H_xyz": "H 0.00 0.00 0.00; O -0.59 -0.11 0.76; O 1.81 0.99 -1.22; In -0.26 -2.18 1.09; O -0.90 1.05 -2.03; In 0.35 2.32 -0.77; Ti -0.67 1.52 1.92; O 1.97 -1.58 0.87; O -1.57 2.22 0.26; O -0.97 -2.42 -1.13; In -0.88 -0.95 -2.59; O 0.57 2.74 1.53; In 3.24 -0.09 -0.16; O 0.42 0.65 3.18; In -2.88 1.38 -1.26", "imaginary_wavenumber_cm⁻¹": 321}, "end": {"hydrogen_is": "a hydroxyl", "hydrogen": [{"nearest_O_Å": 0.996, "next_O_Å": 1.69, "between_those_O_Å": 2.67, "nearest_O's_metals": "Ti at 1.96 Å (5 O), In at 2.12 Å (6 O)", "Bader_charge_e": 0.61}]}, "end_over_the_start_eV": {"r²SCAN": 0.73, "HSE06": 0.72, "DD-PBE0": 0.72, "HISS": 0.78}, "barrier_eV": {"r²SCAN": 0.99, "HSE06": 1.04, "DD-PBE0": 1.03, "HISS": 1.13, "HSE06, relaxed": 1.02}, "barrier's_range_across_methods": {"eV": 0.13, "percent_of_their_mean": 13}, "zero-point_change_eV": -0.05, "rates": {"100 °C": {"prefactor_THz": 150.0, "log10_of_the_rate_per_second": {"r²SCAN": 0.8, "HSE06": 0.2, "DD-PBE0": 0.2, "HISS": -1.0, "HSE06, relaxed": 0.4}, "range_in_decades": 1.8, "H's_rate_over_D's": 1.4}, "250 °C": {"prefactor_THz": 140.0, "log10_of_the_rate_per_second": {"r²SCAN": 4.6, "HSE06": 4.2, "DD-PBE0": 4.2, "HISS": 3.3, "HSE06, relaxed": 4.3}, "range_in_decades": 1.3, "H's_rate_over_D's": 1.3}, "400 °C": {"prefactor_THz": 130.0, "log10_of_the_rate_per_second": {"r²SCAN": 6.7, "HSE06": 6.4, "DD-PBE0": 6.4, "HISS": 5.7, "HSE06, relaxed": 6.5}, "range_in_decades": 1.0, "H's_rate_over_D's": 1.3}}, "notes": ["At the end, relaxing in HSE06 led to another structure, with a move of 0.5 Å, so that has no value."]}, {"hop": "the proton moves to another O", "saddles_on_the_way": 2, "H_moves_Å": [2.89], "film's_change": {"furthest_move": "O by 0.65 Å", "move_over_0.5_Å": "1 O and 1 In", "bonds_broken": "1 In–O", "bonds_made": "1 In–O"}, "saddle": {"its_unstable_mode_moves_most": "H", "hydrogen": [{"nearest_O_Å": 1.071, "next_O_Å": 1.45, "between_those_O_Å": 2.42, "nearest_O's_metals": "In at 2.07 Å (5 O), In at 2.19 Å (6 O), In at 2.21 Å (6 O)", "Bader_charge_e": 0.6}], "atoms_within_3.5_Å_of_the_moving_H_xyz": "H 0.00 0.00 0.00; O 0.43 0.88 -0.43; O 0.10 -1.00 1.05; In 2.05 -0.16 0.66; In -1.06 2.09 0.34; O -2.26 0.81 -1.03; O -0.24 -1.19 -2.36; In 1.04 0.73 -2.52; O 2.39 -0.70 -1.62; O 1.59 1.22 2.27; In -2.28 -1.17 -1.65; In -1.46 -2.14 1.78; In 1.38 -2.61 -1.87", "imaginary_wavenumber_cm⁻¹": 183}, "end": {"hydrogen_is": "a hydroxyl", "hydrogen": [{"nearest_O_Å": 0.976, "next_O_Å": 2.02, "between_those_O_Å": 2.79, "nearest_O's_metals": "In at 2.13 Å (5 O), In at 2.17 Å (6 O), In at 2.34 Å (6 O)", "Bader_charge_e": 0.59}]}, "end_over_the_start_eV": {"r²SCAN": 0.56, "HSE06": 0.63, "DD-PBE0": 0.63, "HISS": 0.73, "HSE06, relaxed": 0.6}, "barrier_eV": {"r²SCAN": 1.09, "HSE06": 1.17, "DD-PBE0": 1.17, "HISS": 1.32, "HSE06, relaxed": 1.12}, "barrier's_range_across_methods": {"eV": 0.23, "percent_of_their_mean": 20}, "zero-point_change_eV": -0.1, "rates": {"100 °C": {"prefactor_THz": 650.0, "log10_of_the_rate_per_second": {"r²SCAN": 0.1, "HSE06": -1.0, "DD-PBE0": -1.0, "HISS": -3.0, "HSE06, relaxed": -0.3}, "range_in_decades": 3.1, "H's_rate_over_D's": 2.0}, "250 °C": {"prefactor_THz": 320.0, "log10_of_the_rate_per_second": {"r²SCAN": 4.0, "HSE06": 3.2, "DD-PBE0": 3.2, "HISS": 1.8, "HSE06, relaxed": 3.7}, "range_in_decades": 2.2, "H's_rate_over_D's": 1.7}, "400 °C": {"prefactor_THz": 220.0, "log10_of_the_rate_per_second": {"r²SCAN": 6.2, "HSE06": 5.5, "DD-PBE0": 5.6, "HISS": 4.5, "HSE06, relaxed": 5.9}, "range_in_decades": 1.7, "H's_rate_over_D's": 1.5}}}, {"hop": "the proton moves to another O", "saddles_on_the_way": 1, "H_moves_Å": [2.92], "film's_change": {"furthest_move": "In by 0.71 Å", "move_over_0.5_Å": "1 In and 1 O", "bonds_broken": "1 In–O", "bonds_made": "1 In–O"}, "saddle": {"its_unstable_mode_moves_most": "H", "hydrogen": [{"nearest_O_Å": 1.012, "next_O_Å": 1.66, "between_those_O_Å": 2.58, "nearest_O's_metals": "Ti at 1.87 Å (4 O), In at 2.32 Å (6 O), In at 2.63 Å (7 O)", "Bader_charge_e": 0.59}], "atoms_within_3.5_Å_of_the_moving_H_xyz": "H 0.00 0.00 0.00; O 0.56 0.77 0.35; O -0.21 -1.63 -0.22; Ti -0.03 0.45 2.09; In 1.20 -0.77 -1.70; O -0.32 0.43 -2.49; O -1.72 2.09 0.22; O -1.86 0.19 2.06; O 0.99 -1.02 2.42; In -1.88 1.62 -1.94; In 1.91 2.55 -0.27; Ti -3.06 0.84 0.69; O 3.01 -1.08 -0.58; In 0.54 -2.89 1.48; O 2.46 1.18 -1.89; In -2.19 -2.49 -0.35; O -3.29 -0.77 -0.08", "imaginary_wavenumber_cm⁻¹": 229}, "end": {"hydrogen_is": "a hydroxyl", "hydrogen": [{"nearest_O_Å": 1.016, "next_O_Å": 1.48, "between_those_O_Å": 2.5, "nearest_O's_metals": "Ti at 2.09 Å (5 O), In at 2.25 Å (5 O), In at 2.37 Å (6 O)", "Bader_charge_e": 0.62}]}, "end_over_the_start_eV": {"r²SCAN": 0.43, "HSE06": 0.38, "DD-PBE0": 0.39, "HISS": 0.42, "HSE06, relaxed": 0.37}, "barrier_eV": {"r²SCAN": 1.31, "HSE06": 1.3, "DD-PBE0": 1.31, "HISS": 1.4, "HSE06, relaxed": 1.3}, "barrier's_range_across_methods": {"eV": 0.1, "percent_of_their_mean": 7}, "zero-point_change_eV": -0.04, "rates": {"100 °C": {"prefactor_THz": 22.0, "log10_of_the_rate_per_second": {"r²SCAN": -4.3, "HSE06": -4.3, "DD-PBE0": -4.3, "HISS": -5.6, "HSE06, relaxed": -4.2}, "range_in_decades": 1.3, "H's_rate_over_D's": 1.6}, "250 °C": {"prefactor_THz": 17.0, "log10_of_the_rate_per_second": {"r²SCAN": 0.6, "HSE06": 0.7, "DD-PBE0": 0.6, "HISS": -0.3, "HSE06, relaxed": 0.7}, "range_in_decades": 0.9, "H's_rate_over_D's": 1.5}, "400 °C": {"prefactor_THz": 14.0, "log10_of_the_rate_per_second": {"r²SCAN": 3.4, "HSE06": 3.4, "DD-PBE0": 3.4, "HISS": 2.7, "HSE06, relaxed": 3.4}, "range_in_decades": 0.7, "H's_rate_over_D's": 1.4}}}]}, {"charge": "−1", "start": {"hydrogen_is": "H on metal", "hydrogen": [{"nearest_O_Å": 2.632, "its_metals": "In at 1.82 Å (4 O), In at 1.93 Å (5 O)", "Bader_charge_e": -0.43}]}, "search": "43 relaxations at neighbouring places, 16 NEBs and 21 saddles", "ionising": "It can give electrons to the conduction band, as it becomes a hydroxyl. In r²SCAN the lowest such way found has its top 1.11 eV over the start. That is only an upper bound, and has no rate, since the band lies well over its true edge at this k-point.", "hops": [{"hop": "H moves among the metals", "saddles_on_the_way": 1, "H_moves_Å": [2.19], "film's_change": {"furthest_move": "O by 1.36 Å", "move_over_0.5_Å": "3 O and 1 Ti", "bonds_broken": "1 In–O", "bonds_made": "2 In–O and 2 Ti–O"}, "saddle": {"its_unstable_mode_moves_most": "H", "hydrogen": [{"nearest_O_Å": 2.443, "its_metals": "In at 1.87 Å (5 O), In at 2.29 Å (5 O)", "Bader_charge_e": -0.46}], "atoms_within_3.5_Å_of_the_moving_H_xyz": "H 0.00 0.00 0.00; In -0.09 -1.64 0.89; In 0.23 2.20 -0.58; O -1.81 -0.25 1.62; O 2.02 -1.17 1.07; O 1.87 1.24 -1.31; O -1.03 1.20 -2.06; Ti -1.12 1.37 2.00; In -0.97 -0.81 -2.53; O -1.82 2.16 0.31; O -1.14 -2.34 -1.17; O 0.30 2.72 1.54; In 3.18 0.17 -0.14; O 0.26 0.69 3.16", "imaginary_wavenumber_cm⁻¹": 158}, "end": {"hydrogen_is": "H on metal", "hydrogen": [{"nearest_O_Å": 2.308, "its_metals": "In at 1.91 Å (5 O), Ti at 1.94 Å (5 O)", "Bader_charge_e": -0.5}]}, "end_over_the_start_eV": {"r²SCAN": 0.4, "HSE06": 0.49, "DD-PBE0": 0.49, "HISS": 0.54, "HSE06, relaxed": 0.47}, "barrier_eV": {"r²SCAN": 0.57, "HSE06": 0.66, "DD-PBE0": 0.65, "HISS": 0.76, "HSE06, relaxed": 0.67}, "barrier's_range_across_methods": {"eV": 0.19, "percent_of_their_mean": 28}, "zero-point_change_eV": -0.05, "rates": {"100 °C": {"prefactor_THz": 16.0, "log10_of_the_rate_per_second": {"r²SCAN": 5.5, "HSE06": 4.3, "DD-PBE0": 4.4, "HISS": 3.0, "HSE06, relaxed": 4.1}, "range_in_decades": 2.5, "H's_rate_over_D's": 1.3}, "250 °C": {"prefactor_THz": 12.0, "log10_of_the_rate_per_second": {"r²SCAN": 7.6, "HSE06": 6.8, "DD-PBE0": 6.8, "HISS": 5.8, "HSE06, relaxed": 6.6}, "range_in_decades": 1.8, "H's_rate_over_D's": 1.2}, "400 °C": {"prefactor_THz": 10.0, "log10_of_the_rate_per_second": {"r²SCAN": 8.7, "HSE06": 8.1, "DD-PBE0": 8.1, "HISS": 7.3, "HSE06, relaxed": 8.0}, "range_in_decades": 1.4, "H's_rate_over_D's": 1.2}}}, {"hop": "from H on metal to a hydroxyl", "saddles_on_the_way": 1, "H_moves_Å": [3.19], "film's_change": {"furthest_move": "O by 0.76 Å", "move_over_0.5_Å": "1 O and 1 Ti", "bonds_broken": "2 In–O", "bonds_made": "1 In–O and 1 Ti–O"}, "saddle": {"its_unstable_mode_moves_most": "H", "hydrogen": [{"nearest_O_Å": 1.399, "next_O_Å": 2.49, "between_those_O_Å": 3.06, "nearest_O's_metals": "Ti at 1.87 Å (4 O), In at 2.08 Å (5 O)", "its_metals": "In at 1.87 Å (4 O), In at 2.38 Å (5 O)", "Bader_charge_e": 0.03}], "atoms_within_3.5_Å_of_the_moving_H_xyz": "H 0.00 0.00 0.00; O -0.30 -0.61 -1.22; In 0.82 0.52 1.60; In 0.01 1.29 -2.00; O 1.49 -1.73 0.99; Ti 0.71 -2.09 -1.73; O -0.74 2.17 2.10; O 2.44 -1.57 -1.50; O -2.16 1.57 -2.12; O -1.92 -2.53 1.28", "imaginary_wavenumber_cm⁻¹": 1030}, "end": {"hydrogen_is": "a hydroxyl", "hydrogen": [{"nearest_O_Å": 0.967, "next_O_Å": 2.42, "between_those_O_Å": 3.35, "nearest_O's_metals": "Ti at 1.99 Å (5 O), In at 2.40 Å (6 O)", "Bader_charge_e": 0.57}], "trapped_electrons": {"of_the_highest_filled_level": "In with 3 O has 25% (and gains 0.66 e), In with 4 O has 16% (and gains 0.46 e)", "closest_of_those_metals": "In–In at 2.98 Å, against 3.75 in the perfect film"}}, "end_over_the_start_eV": {"r²SCAN": -0.24, "HSE06": -0.18, "DD-PBE0": -0.19, "HISS": 0.04, "HSE06, relaxed": -0.19}, "barrier_eV": {"r²SCAN": 0.8, "HSE06": 0.87, "DD-PBE0": 0.86, "HISS": 1.08, "HSE06, relaxed": 0.87}, "barrier's_range_across_methods": {"eV": 0.28, "percent_of_their_mean": 31}, "zero-point_change_eV": -0.1, "rates": {"100 °C": {"prefactor_THz": 1200.0, "log10_of_the_rate_per_second": {"r²SCAN": 4.2, "HSE06": 3.4, "DD-PBE0": 3.4, "HISS": 0.4, "HSE06, relaxed": 3.3}, "range_in_decades": 3.8, "H's_rate_over_D's": 2.8}, "250 °C": {"prefactor_THz": 480.0, "log10_of_the_rate_per_second": {"r²SCAN": 6.9, "HSE06": 6.3, "DD-PBE0": 6.4, "HISS": 4.2, "HSE06, relaxed": 6.3}, "range_in_decades": 2.7, "H's_rate_over_D's": 2.0}, "400 °C": {"prefactor_THz": 330.0, "log10_of_the_rate_per_second": {"r²SCAN": 8.5, "HSE06": 8.0, "DD-PBE0": 8.1, "HISS": 6.4, "HSE06, relaxed": 8.0}, "range_in_decades": 2.1, "H's_rate_over_D's": 1.7}}}]}], "note_on_the_runs": "A run of rough relaxations has up to four, with the time of all and the steps of the longest.", "run_times": ["rough r²SCAN relaxations of a search, in our DFT code, 17 runs (156 atoms): 227 to 1,150 s each on 4 vCPUs (AMD EPYC, Intel Xeon).", "rough r²SCAN bands, with their saddles and descents, in our DFT code, 48 runs (156 atoms): 373 to 8,040 s each on 4 vCPUs (AMD EPYC, Intel Xeon).", "r²SCAN saddle search and single point, in our DFT code, 6 runs (156 atoms): 230 to 360 s each on 8 vCPUs (AMD EPYC).", "single points in HSE06, DD-PBE0, HISS, with the search for lower states, in our DFT code, 10 runs (156 atoms): 40 to 155 s each on one H100.", "HSE06 saddle search and single point, in our DFT code, 5 runs (156 atoms): 31 to 62 s each on one H100.", "r²SCAN relaxation and single point, in our DFT code, 5 runs (156 atoms): 258 to 355 s each on 8 vCPUs (AMD EPYC, Intel Xeon).", "HSE06 relaxation and single point, in our DFT code, 5 runs (156 atoms): 23 to 39 s each on one H100.", "the whole cell's rough r²SCAN force constants, by finite differences, in our DFT code, 7 runs (156 atoms): 157 to 185 s each on one H100."]}